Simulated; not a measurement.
{"formula": "Bi2OSF2", "space_group": "Pmc2_1", "property": "Pockels effect", "method": {"name": "r²SCAN perturbation theory for χ⁽²⁾, the Raman tensors and the Born charges, and r²SCAN+rVV10 finite displacements for the vibrations at Γ, in a clamped cell at 0 K and at low optical frequency", "program": "The DFT code, with our own scripts for combining those by Veithen, Gonze and Ghosez's formula", "known_error": "In our tests of χ⁽²⁾, from which the electrons' part follows, on 17 crystals with gaps over 1.5 eV in r²SCAN, a main entry was typically 15% from the one measured with infrared light and at worst 3 times it, in NaNO₂, and small entries were far rougher."}, "notes": ["The electrons' response keeps r²SCAN's own gap, which is about 2.9 eV on its k-mesh, though a mesh can miss the band edges. The electrons' part of r doesn't rest on the vibrations, and is given for its own best directions.", "If spin–orbit coupling, which this response leaves out, makes the real gap narrower than r²SCAN's is without it, the electrons' response is probably larger.", "Where a cation has a lone pair, as Pb, Bi and Sn can, r²SCAN can greatly overstate the polar distortion, as it did in PbTiO₃ and Sn₂P₂S₆.", "The tests that give the known error had no compound of Bi.", "The remaining notes are on the crystal's structure and ground state.", "Without spin–orbit coupling, the gap in r²SCAN+rVV10 of a compound of Pb, Bi or Po can be far wider than the real one, as it is in PbTe and Bi₂Te₃.", "With spin–orbit coupling a gap in r²SCAN+rVV10 is usually too narrow, so it needn't be nearer the real one than the gap without."], "structure": {"cell": {"a": 3.779, "b": 7.599, "c": 7.126}, "sites": [["Bi", "2a", 0, 0.1112, 0], ["Bi", "2b", 0.5, 0.3586, 0.3828], ["O", "2a", 0, 0.2002, 0.2902], ["S", "2b", 0.5, 0.1066, 0.6351], ["F", "2a", 0, 0.4381, 0.5828], ["F", "2b", 0.5, 0.3099, 0.0311]], "relaxed_in": "r²SCAN+rVV10", "starting_structure": "a calculated one from the Alexandria database"}, "values": {"largest_r_pm_per_V": null, "largest_n3r_pm_per_V": null, "largest_n3r_over_the_permittivity_along_the_field_pm_per_V": null, "largest_electrons_part_pm_per_V": 1.74, "refractive_indices_for_light_polarised": {"along a": 2.589, "along b": 2.227, "along c": 2.449}}, "ground_state": {"method": "r²SCAN+rVV10", "program": "dft", "energy_above_hull_meV_per_atom": 64, "magnetic_order": "none"}, "notes_on_the_results": {"notes": ["No r is given. A vibration at Γ is imaginary, at 53i cm⁻¹, so in r²SCAN+rVV10 the crystal would distort, unless zero-point motion or heat holds it. The ions' response is given only at a minimum. That vibration's kinetic energy is 66% Bi and 24% F. Moving the atoms along the vibration at 53i cm⁻¹ would lower the space group to Pc."]}, "run_times": {"this_property": ["r²SCAN DFPT Raman tensors and χ⁽²⁾ with their ground state (12 atoms, 72 k-points, 225-point k-mesh for the density and further k-points of its own for the field's response): 2.4 min on 16 vCPUs (Intel Xeon).", "r²SCAN+rVV10 finite-difference Γ-point phonons with their ground state (12 atoms, 72 k-points): 98 s on 16 vCPUs (Intel Xeon).", "r²SCAN DFPT permittivity and Born charges with their ground state (12 atoms, 72 k-points, further k-points of its own for the field's response): 16 s on 16 vCPUs (AMD EPYC).", "Together these used 69 vCPU-minutes."]}}